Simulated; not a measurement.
{"formula": "LuHCl", "space_group": "R-3m", "property": "vacancy", "of": {"defect": "Lu vacancy", "charge": 0}, "method": {"name": "r²SCAN+rVV10 supercell, relaxed in a fixed cell", "program": "dft", "known_error": "In 25 pure metals the vacancy's energy was 0.3 eV from the measured one on average and up to 1.1 eV off; no alloy or metallic compound was checked, and of magnetic compounds only two oxides, whose O vacancies were 0.3 and 0.9 eV too high."}, "values": {"formation_energy_with_its_atom_put_in_its_element_eV": null, "element_as": null, "change_of_net_moment_muB": null}, "structure": {"cell": {"a": 3.61, "c": 26.827}, "sites": [["Lu", "6c", 0, 0, 0.1182], ["H", "6c", 0, 0, 0.1969], ["Cl", "6c", 0, 0, 0.3891]], "relaxed_in": "r²SCAN+rVV10", "starting_structure": "a calculated one from the Materials Project"}, "ground_state": {"method": "r²SCAN+rVV10", "program": "dft", "energy_above_hull_meV_per_atom": 0, "magnetic_order": "none"}, "notes_on_the_results": {"notes": ["Its energy isn't settled. It seems to shift the Fermi level of so small a supercell, which can make its energy far too high. In a supercell of 48 atoms that repeats every 9.6 Å, the calculation gave 1.57 eV for the vacancy, against hcp Lu (space group P6_3/mmc, ferromagnetic in r²SCAN+rVV10, unlike the real metal; the moments lower that metal by about 25 meV per Lu atom). A lone vacancy's energy in this crystal may be very different, so nothing here counts as a value. A learned potential (PET-OMat) gave DFT its first guess."]}, "run_times": {"this_property": ["The learned potential PET-OMat, relaxations of a supercell with a vacancy (47 atoms, 1 defect position): 25 s on 16 vCPUs (AMD EPYC).", "r²SCAN+rVV10 relaxation in a fixed cell, 2 runs (3×3×3 k-mesh): 60 s (48 atoms, 4 steps) and 89 s (47 atoms, 5 steps) on 16 vCPUs (Intel Xeon).", "r²SCAN+rVV10 single point, 3 runs: from 29 s (6 atoms, 1,440 k-points) to 8.6 min (47 atoms, 180 k-points) on 16 vCPUs (Intel Xeon), summing to 10 min.", "r²SCAN+rVV10 single point (6 atoms, 216 k-points): 12 s on 4 vCPUs (Intel Xeon).", "Together these used 3.5 vCPU-hours.", "Its runs, timed or not, include those on the perfect crystal, but not any shared ones behind its element's energy."]}}